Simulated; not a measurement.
{"formula": "K2TeO3", "space_group": "P-3", "property": "point defect", "of": {"defect": "interstitial K"}, "method": {"name": "HSE06 supercell at one k-point, with the atoms held where r²SCAN left them after a search in PBEsol, and corrected for its size", "program": "VASP 6.6.1, with our DFT code for the band gap and the permittivities, and pydefect 0.10.1 for the correction"}, "notes": ["Charges from +1 to −1 were calculated, in a supercell of 72 atoms whose images lie 10.9 Å apart. There, at one mean-value k-point, away from Γ, VASP relaxed seven defect structures with PBEsol, and then, with r²SCAN, the best at each charge that the defect held. A relaxation stops, often at its first step in the second functional, once it is predicted to gain under 4 meV more in the first or 8 meV in the second, and that gain is counted. One that runs out of steps may have up to 50 meV left. The size correction (after Kumagai and Oba) uses a static permittivity of 5.6 to 7.1 by axis.", "VASP then ran HSE06 on three of the defect's structures and on the perfect cell, with the atoms held. Those are the states that were stable in r²SCAN or might become so, and the hybrid hasn't tested any other charge. The valence-band top is the perfect cell's highest level, moved by r²SCAN's step from its k-point to the true top, and the gap of 4.8 eV is HSE06's by our DFT code. These values leave out spin–orbit coupling, which hardly changes the ground state's gap.", "Only its likeliest places were calculated, so a lower one may have been missed. Only the nearest neighbours are listed, so longer bonds may be left out.", "The remaining notes are on the crystal's structure and ground state.", "The gap in r²SCAN is typically 20 to 30% too narrow, by our tests."], "caution": "Some of these results are doubtful; see the notes after them.", "structure": {"cell": {"a": 6.293, "c": 7.045}, "sites": [["K", "1a", 0, 0, 0], ["K", "1b", 0, 0, 0.5], ["K", "2d", "1/3", "2/3", 0.1211], ["Te", "2d", "1/3", "2/3", 0.6419], ["O", "6g", 0.1058, 0.3792, 0.7635]], "relaxed_in": "r²SCAN", "starting_structure": "a measured one from the Crystallography Open Database"}, "values": {"host_band_gap_eV": 4.76, "stable_charges": null, "transition_levels": null}, "ground_state": {"method": "r²SCAN", "program": "our DFT code", "energy_above_hull_meV_per_atom": 0, "magnetic_order": "none"}, "notes_on_the_results": {"notes": ["The study in r²SCAN has these doubts. At a charge of 0 the electron is loosely trapped. In our tests such ones came out up to 1.1 eV deeper than in HSE06, so that charge's energy and levels aren't settled. A charge more negative than 0 would be unusual for this defect, and isn't counted. That charge may be the lowest in mid-gap, so the energy there isn't settled. Whether a charge more negative than 0 is stable isn't known, since that turns on an energy that this method can't give. The hybrid ran only on its structures, so a level beside a charge of −1 isn't settled here either.", "As the Fermi level rises through the gap, the defect's charge seems to go from +1 to −1. (+1/−1) isn't settled, and came out 3.90 eV above the valence-band top and 0.86 eV below the conduction-band bottom. It takes more than one electron at once (negative U), and there the charge 0 lies 0.21 eV higher.", "Counting from the valence-band top, the study from r²SCAN's energies, in the same gap, has (+1/0) at 3.25 eV; (0/−1) unsettled at 4.37 eV. That study's energy at a charge of 0 isn't plain r²SCAN's, whose self-interaction tends to spread a carrier. The trapped electron's energy is taken from its orbital, as calculated in the same structure without that carrier. Not all of that study's levels are settled.", "At a charge of +1, it has 4 O at 2.49 to 2.67 Å and 2 K at 2.79 to 2.91 Å, and one K atom has moved 1.0 Å away from it. At a charge of −1, it has 4 O at 2.65 to 2.77 Å and 3 K at 2.94 to 3.04 Å, and one O atom has moved 1.9 Å away from it.", "With self-interaction taken out, the study in r²SCAN traps an electron 1.51 eV from the conduction-band bottom, at a charge of 0. Methods can differ by half an eV or more on such a carrier, even on one structure.", "At a charge of −1 the defect has more electrons than its kind usually holds. The extra electrons may be trapped on the host's atoms beside it, and no run shows whether they would be lower if trapped far away.", "HSE06 often makes so wide a gap too narrow, by a few tenths of an eV or, in the widest, by over 2 eV, so levels may lie further from one edge or both than is given, and one just inside the true gap may be missed.", "Another form of this crystal is 3 meV per atom lower, so this one may be unstable to a distortion that this supercell can't hold."], "on_the_method": {"known_error": "This sort of defect wasn't checked systematically, but donors' levels deeper than 0.1 eV were 0.3 eV from measured ones on average, and anion vacancies' 0.5 eV."}}, "run_times": {"this_property": ["Our DFT code, r²SCAN single point (12 atoms, 4×4×4 k-mesh): 8 s on 4 vCPUs (AMD EPYC).", "Our DFT code, HSE06 single point with band energies (12 atoms, 3×3×3 k-mesh, bands at 3 k-points): 43 s on 16 vCPUs (AMD EPYC).", "Our DFT code, r²SCAN single point with band energies (12 atoms, 81 k-points, bands at 4 k-points): 9 s on 4 vCPUs (AMD EPYC).", "Our DFT code, r²SCAN DFPT Γ-point phonons, permittivity and Born charges with their ground state (12 atoms, 4×4×4 k-mesh, further k-points of its own for the field's response): 24 s on 16 vCPUs (AMD EPYC).", "pydefect, finite-size charge corrections, 17 runs: 2 to 5 s each on 4 vCPUs, summing to 47 s.", "Its runs, timed or not, include those on the perfect crystal, and the semilocal search for the defect's structures."]}}